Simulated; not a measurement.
{"formula": "CsKFe2Cl8", "space_group": "C2/m", "property": "band gap", "method": {"name": "HSE06, without phonons or spin–orbit coupling", "program": "dft", "known_error": "In our tests on 44 magnetic insulators of 3d metals, HSE06 missed the measured gap, mostly an edge of absorption, by 0.7 eV on average, and was usually too wide."}, "notes": ["Whether the gap is direct is judged in the zone of the magnetic cell, which is twice as large as the crystal's primitive cell and folds its bands.", "Excitations within a partly filled d shell can absorb light far below this gap.", "The remaining notes are on the crystal's structure and ground state.", "r²SCAN+U+rVV10 can choose the wrong magnetic order, or give one to a crystal that really has none."], "caution": "The crystal's structure or ground state is in some doubt; see the notes after the results.", "structure": {"cell": {"a": 9.971, "b": 7.176, "c": 10.692, "beta": 94.24}, "sites": [["Cs", "2a", 0, 0, 0], ["K", "2c", 0, 0, 0.5], ["Fe", "4i", 0.4437, 0, 0.7351], ["Cl", "4i", 0.3192, 0, 0.556], ["Cl", "4i", 0.3395, 0, 0.9107], ["Cl", "8j", 0.0752, 0.2515, 0.7375]], "relaxed_in": "r²SCAN+U+rVV10 (U = 2.5 eV on Fe)", "starting_structure": "a calculated one from the Alexandria database"}, "values": {"band_gap_eV": 3.65, "gap_type": "indirect", "least_direct_gap_eV": 3.71, "sizes_of_the_largest_moments_within_atomic_spheres_μB": {"Fe": 3.94, "Cl": 0.14}}, "ground_state": {"method": "r²SCAN+U+rVV10", "program": "dft", "energy_above_hull_meV_per_atom": 36, "band_gap_eV": 2.77, "magnetic_order": "antiferromagnetic"}, "notes_on_the_results": {"notes": ["The remaining notes are on the crystal's structure and ground state.", "The crystal's relaxation moved far from the starting structure."]}, "run_times": {"this_property": ["HSE06 single point with band energies (24 atoms, 12 k-points, bands at 4 k-points, spin-polarised): 89 s on 32 vCPUs (Intel Xeon)."]}}